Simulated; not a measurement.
{"formula": "Sr4PdIn", "space_group": "C2/c", "property": "electric field gradients and quadrupole couplings", "method": {"name": "r²SCAN", "program": "our DFT code", "known_error": "In our tests on 74 crystals, none a known magnet or with a U, 83 quadrupole couplings lay typically 10% from the measured ones, but small ones can be far off, and in four salts with nearly degenerate d orbitals Fe's Mössbauer splittings were mostly 1.6 to 3 times too large."}, "notes": ["The gradients are for atoms at rest. Vzz is the tensor's principal value of largest size. A coupling is the size of eQVzz/h, for the isotope's tabulated quadrupole moment Q (Stone, IAEA, INDC(NDS)-0833, 2021). A site's number counts its element's sites in the structure's order.", "Spin–orbit coupling is left out, which can move the gradients at and beside In. In our tests it moved some heavy elements' by next to nothing, and Bi's in Bi₂Se₃ by over half.", "The gradient at Pd is what is left of large parts that cancel. In our repeats of gradients over 0.3 × 10²¹ V/m² that passed our other checks, our DFT code's and VASP's sizes differed by over a quarter at 3 of 36 sites of Pd and 12 of 55 of Pt.", "The gradients are those of the magnetic state, whose order, uneven filling of the orbitals or slight distortion can give a site a gradient or an asymmetry that the structure's symmetry forbids. Where it makes a site's atoms differ, the largest is given. An NQR line leaves out the hyperfine field of that order, which would split it."], "caution": "Some of these results are doubtful; see the notes after them.", "structure": {"cell": {"a": 10.118, "b": 14.905, "c": 7.172, "beta": 121.21}, "sites": [["Sr", "8f", 0.1189, 0.1745, 0.085], ["Sr", "8f", 0.2113, 0.4397, 0.2874], ["Pd", "4e", 0, 0.0042, 0.25], ["In", "4e", 0, 0.6354, 0.25]], "relaxed_in": "r²SCAN", "starting_structure": "a calculated one from the Alexandria database"}, "values": {"sites": {"Sr1": {"Vzz_1e21_V_per_m2": 3.24, "asymmetry": 0.79, "isotope": "87Sr", "quadrupole_coupling_size_MHz": 23.9, "highest_NQR_line_MHz": 3.78}, "Sr2": {"Vzz_1e21_V_per_m2": -4.78, "asymmetry": 0.98, "isotope": "87Sr", "quadrupole_coupling_size_MHz": 35.3, "highest_NQR_line_MHz": 5.4}, "Pd": {"Vzz_1e21_V_per_m2": -5.11, "asymmetry": 0.73, "isotope": "105Pd", "quadrupole_coupling_size_MHz": 81.5, "highest_NQR_line_MHz": 22.6}, "In": {"Vzz_1e21_V_per_m2": 11.0, "asymmetry": 0.35, "Vzz_axis": "at 58° to its shortest bond (to Sr)", "isotope": "115In", "quadrupole_coupling_size_MHz": 205, "highest_NQR_line_MHz": 33.8}}}, "ground_state": {"method": "r²SCAN", "program": "our DFT code", "energy_above_hull_meV_per_atom": 63, "magnetic_order": "ferromagnetic", "kind_of_order_is_decided_in_this_method": false}, "notes_on_the_results": {"notes": ["By Löwdin's projections, In's p orbital along the axis of Vzz holds 0.82 electrons, and the two across it 0.93 each on average. These counts move charge from anions to cations, so they compare only between sites with like neighbours, and to about 0.03 electron. In our tests an imbalance of under 0.2 electron followed the gradient poorly.", "At Sr1, Sr2 and Pd, a coarser mesh of k-points may change the gradient by up to a quarter, or by 0.04 × 10²¹ V/m² where it is small.", "Where the asymmetry is near 1, Vzz's sign and axis say little.", "The remaining notes are on the crystal's structure and ground state.", "The magnetic order is undecided, since no order with opposed spins was tried. DFT often gives a metal weak moments that the real one lacks, so this one's may not be real."]}, "run_times": {"this_property": ["Our DFT code, r²SCAN single point with electric field gradients, 2 runs (12 atoms, spin-polarised): 86 s (192 k-points) and 2.0 min (420 k-points) on 16 vCPUs (AMD EPYC).", "Our DFT code, r²SCAN single point (12 atoms, 192 k-points, spin-polarised): 1.7 min on 16 vCPUs (AMD EPYC).", "Together these used 83 vCPU-minutes."]}}